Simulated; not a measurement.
{"formula": "SrAg2SiF8", "space_group": "P2/m", "property": "elastic stiffness", "method": {"name": "r²SCAN, from the stresses under strains of about 1% with the atoms relaxed, at 0 K", "program": "dft", "known_error": "In our tests of r²SCAN on semiconductors and insulators without moments, the bulk modulus was typically 6% from the measured one (167 crystals), and the shear modulus 4%, mostly too high (57)."}, "notes": ["The constants are the independent ones, in Voigt's notation, with x along a and y in the plane of a and b.", "The first three moduli are a polycrystal's, as Hill's means of Reuss's and Voigt's bounds, and they give the sound speeds and the Debye temperature. The hydrostatic bulk modulus is a single crystal's, in the limit of zero pressure. The minimum conductivity is Cahill's estimate of what vibrations alone would carry in the same solid fully disordered, at high temperature, and isn't the crystal's.", "An elastically stable crystal can still have unstable vibrations.", "The remaining notes are on the crystal's structure and ground state.", "r²SCAN puts Cu's and Ag's filled d levels too high, so such a compound's gap is typically 1 to 2 eV too narrow, and can close."], "caution": "Some of these results are doubtful; see the notes after them.", "structure": {"cell": {"a": 4.364, "b": 7.034, "c": 5.58, "beta": 95.2}, "sites": [["Ag", "2i", 0, 0.2665, 0], ["Sr", "1g", 0.5, 0, 0.5], ["Si", "1h", 0.5, 0.5, 0.5], ["F", "2m", 0.0046, 0, 0.2576], ["F", "2n", 0.1741, 0.5, 0.3167], ["F", "4o", 0.3669, 0.3245, 0.6744]], "relaxed_in": "r²SCAN", "starting_structure": "a calculated one from the Alexandria database"}, "values": {"bulk_modulus_GPa": 49.0, "shear_modulus_GPa": 15.0, "young_modulus_GPa": 40.8, "poisson_ratio": 0.36, "elastically_stable": true, "elastic_constants_GPa": {"C11": 76.7, "C12": 40.9, "C13": 29.0, "C22": 116, "C23": 42.9, "C33": 76.2, "C44": 9.7, "C55": 10.7, "C66": 14.0, "C15": -7.8, "C25": -2.3, "C35": -12.1, "C46": -2.8}, "density_g_per_cm3": 4.71, "hydrostatic_bulk_modulus_GPa": 43.1, "bulk_modulus_bounds_GPa": [43.1, 54.9], "shear_modulus_bounds_GPa": [12.7, 17.3], "universal_anisotropy_index": 2.1, "bulk_over_shear_modulus": 3.27, "young_moduli_along_x_y_z_GPa": [56.8, 78.8, 47.7], "linear_compressibilities_along_x_y_z_per_TPa": [10.1, 1.02, 12.1], "longitudinal_sound_speed_km_per_s": 3.83, "transverse_sound_speed_km_per_s": 1.79, "mean_sound_speed_km_per_s": 2.01, "debye_temperature_K": 247, "minimum_lattice_thermal_conductivity_W_per_m_K": 0.7}, "ground_state": {"method": "r²SCAN", "program": "dft", "energy_above_hull_meV_per_atom": 80, "magnetic_order": "none"}, "notes_on_the_results": {"notes": ["The crystal is so anisotropic that its polycrystal's shear modulus, and what follows from that, is only a rough guide."]}, "run_times": {"this_property": ["r²SCAN relaxation in a fixed cell for the elastic constants, 9 runs (12 atoms, 120 k-points): from 9 s (4 steps) to 15 s (5 steps) on 16 vCPUs (AMD EPYC), summing to 1.8 min."]}}